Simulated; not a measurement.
{"formula": "CuC3NH4I", "space_group": "P-1", "property": "Bader charges", "method": {"name": "r²SCAN+rVV10, with Bader's analysis of the density", "program": "our DFT code", "known_error": "In our tests on over 100 crystals, our DFT code's and VASP's mean charges of an element differed by 0.01 e in the median, and by about 0.3 e at most, in perchlorates, where our DFT code's match a calculation with all the electrons."}, "notes": ["Sites are numbered by element in the order of the structure's list, and are given only where an element's atoms differ by 0.05 e or more.", "A Bader charge is not an oxidation state: in a salt it's usually smaller, and in an alloy it also counts how the atoms share the space.", "Our own script averages the atoms' charges, and gives any maximum of the density on a bond between two like atoms of a non-metal or metalloid to those atoms.", "The values leave out spin–orbit coupling.", "The remaining notes are on the crystal's structure and ground state.", "Another structure of this formula may hold other molecules, as an isomer does, and then isn't a form of the same compound.", "r²SCAN binds monovalent Cu in halides too weakly against divalent Cu and the metal, by 0.3 to 0.5 eV for each Cu atom in our tests against measurement. So it makes the real CuCl, CuBr and CuI unstable, and halides with less Cu too stable.", "r²SCAN+rVV10 puts Cu's and Ag's filled d levels too high, so such a compound's gap is typically 0.6 to 1.1 eV too narrow, and can close."], "caution": "The crystal's structure or ground state is in some doubt; see the notes after the results.", "structure": {"cell": {"a": 4.204, "b": 7.983, "c": 8.173, "alpha": 111.43, "beta": 102.87, "gamma": 93.07}, "sites": [["N", "2i", 0.1155, 0.1502, 0.1651], ["H", "2i", 0.1502, -0.0078, 0.7299], ["H", "2i", 0.2705, 0.4176, 0.032], ["H", "2i", 0.3819, 0.6455, 0.8532], ["H", "2i", 0.5077, 0.2731, 0.9037], ["Cu", "2i", 0.2769, 0.3587, 0.404], ["C", "2i", 0.0817, 0.9958, 0.8513], ["C", "2i", 0.1998, 0.1461, 0.0137], ["C", "2i", 0.4131, 0.3055, 0.0239], ["I", "2i", 0.1716, 0.6832, 0.407]], "relaxed_in": "r²SCAN+rVV10", "starting_structure": "a measured one from the Crystallography Open Database"}, "values": {"mean_charges_e": {"N": -1.3, "H": 0.06, "Cu": 0.48, "C": 0.34, "I": -0.45}, "charges_of_unlike_sites_e": {"H1": 0.1, "H2": 0.05, "H3": 0.06, "H4": 0.04, "C1": 0.53, "C2": 0.53, "C3": -0.03}, "mean_basin_volumes_Å3": {"N": 12.8, "H": 6.2, "Cu": 14.3, "C": 9.1, "I": 43.8}}, "ground_state": {"method": "r²SCAN+rVV10", "program": "our DFT code", "energy_above_hull_meV_per_atom": 189, "magnetic_order": "none"}, "notes_on_the_results": {"notes": ["The remaining notes are on the crystal's structure and ground state.", "Its volume ends 6% smaller than in the measured structure from which it began. The calculation leaves out thermal and zero-point expansion.", "Another structure of this formula, a measured one (COD 7217320) in space group Pcca, lies 5 meV per atom below the crystal."]}, "run_times": {"this_property": ["Our DFT code, r²SCAN+rVV10 single point with Bader charges (20 atoms, 168 k-points): 19 s on 16 vCPUs (AMD EPYC)."]}}